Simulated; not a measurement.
{"formula": "Zr3VF15", "space_group": "R-3c", "property": "band gap and magnetic moments under pressure", "method": {"name": "r²SCAN+U (U = 1 eV on V), from cells of slightly less and more volume with the shape and atoms relaxed, at 0 K", "program": "dft", "known_error": "In our tests of r²SCAN on nine mostly stiff crystals without moments, the gap's dE/d ln V was on average 1.0 eV from the measured one and its dE/dP 7 meV per GPa, though a soft crystal's error per GPa can be many times that, and those tests say nothing of a magnet's slopes."}, "notes": ["The remaining notes are on the crystal's structure and ground state.", "In our tests on five chlorides and bromides, the gap in r²SCAN with a U was up to 1.5 eV too narrow. We have tested no fluoride, whose gap may be several eV too narrow.", "r²SCAN+U can choose the wrong magnetic order, or give one to a crystal that really has none."], "caution": "Some of these results are doubtful; see the notes after them.", "structure": {"cell": {"a": 11.954, "c": 11.057}, "sites": [["Zr", "18e", 0.4318, 0, 0.25], ["V", "6a", 0, 0, 0.25], ["F", "18e", 0.7074, 0, 0.25], ["F", "36f", 0.0583, 0.4812, 0.6227], ["F", "36f", 0.0736, 0.1556, 0.1488]], "relaxed_in": "r²SCAN+U (U = 1 eV on V)", "starting_structure": "a guess, made by putting other elements into another crystal's structure, and relaxing or resizing it with learned potentials"}, "values": {"gap_slope_with_pressure_meV_per_GPa": -3.3, "gap_slope_with_log_volume_eV": 0.35, "least_direct_gap_slope_with_log_volume_eV": 0.43, "log_moment_slope_with_log_volume": 0.02, "hydrostatic_bulk_modulus_GPa": 106}, "ground_state": {"method": "r²SCAN+U", "program": "dft", "energy_above_hull_meV_per_atom": 2, "band_gap_eV": 1.93, "magnetic_order": "ferromagnetic", "kind_of_order_is_decided_in_this_method": false}, "notes_on_the_results": {"notes": ["With 2% less and more volume (steps of 0.02 in ln V), and the shape and atoms relaxed, in the same magnetic order, the pressure changes by +2.17 and −2.09 GPa, which is a bulk modulus of 106 GPa. Each 1% of volume changes a by 0.39% and c by 0.21%.", "The r²SCAN+U gap changes by −8 meV when squeezed and by +6 meV when stretched, so dE/d ln V is 0.35 eV and dE/dP is −3.3 meV per GPa.", "The least direct gap changes by −9 meV when squeezed and by +8 meV when stretched, so its dE/d ln V is 0.43 eV and its dE/dP is −4.0 meV per GPa.", "The integral of the spin density's size, which is 0.11 μB per atom, changes by −0.04% when squeezed and by +0.04% when stretched, so d ln m/d ln V is 0.02. The net moment doesn't change.", "A slope of under 1 eV in the volume is within the method's error, so even its sign is unsure.", "The remaining notes are on the crystal's structure and ground state.", "The magnetic order is undecided, since the lowest states are too close to rank with confidence."]}, "run_times": {"this_property": ["r²SCAN+U relaxation in a fixed cell, 5 runs (38 atoms, 100 k-points, spin-polarised): from 39 s (1 step) to 1.9 min (5 steps) on 16 vCPUs (Intel Xeon), summing to 5.9 min.", "r²SCAN+U single point with band energies, 3 runs (38 atoms, 100 k-points, bands at 27 k-points, spin-polarised): 45 to 60 s each on 16 vCPUs (Intel Xeon), summing to 2.6 min.", "Together these used 2.3 vCPU-hours."]}}